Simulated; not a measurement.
{"formula": "Ta2Ni3Pt4", "space_group": "C2/m", "property": "electric field gradients and quadrupole couplings", "method": {"name": "r²SCAN", "program": "our DFT code", "known_error": "These runs use's own PAW data, which differ from the ground state's."}, "notes": ["The gradients are for atoms at rest. Vzz is the tensor's principal value of largest size. A coupling is the size of eQVzz/h, for the isotope's tabulated quadrupole moment Q (Stone, IAEA, INDC(NDS)-0833, 2021). A site's number counts its element's sites in the structure's order.", "Spin–orbit coupling is left out, which can move the gradients at and beside Ta and Pt. In our tests it moved some heavy elements' by next to nothing, and Bi's in Bi₂Se₃ by over half."], "caution": "Some of these results are doubtful; see the notes after them.", "structure": {"cell": {"a": 8.695, "b": 3.841, "c": 8.045, "beta": 109.58}, "sites": [["Ta", "4i", 0.3258, 0, 0.7666], ["Ni", "2a", 0, 0, 0], ["Ni", "4i", 0.3349, 0, 0.449], ["Pt", "4i", 0.0122, 0, 0.3371], ["Pt", "4i", 0.3368, 0, 0.1115]], "relaxed_in": "r²SCAN", "starting_structure": "a calculated one from the Alexandria database"}, "values": {"sites": {"Ta": {"Vzz_1e21_V_per_m2": 10.3, "asymmetry": 0.7, "isotope": "181Ta", "quadrupole_coupling_size_MHz": 789, "highest_NQR_line_MHz": 160}, "Ni1": {"Vzz_1e21_V_per_m2": -5.02, "asymmetry": 0.29, "isotope": "61Ni", "quadrupole_coupling_size_MHz": 19.7, "highest_NQR_line_MHz": 9.96}, "Ni2": {"Vzz_1e21_V_per_m2": 1.49, "asymmetry": 0.78, "isotope": "61Ni", "quadrupole_coupling_size_MHz": 5.85, "highest_NQR_line_MHz": 3.2}, "Pt1": {"Vzz_1e21_V_per_m2": -6.52, "asymmetry": 0.27, "Vzz_axis": "at 53° to its shortest bond (to Ni)"}, "Pt2": {"Vzz_1e21_V_per_m2": 5.82, "asymmetry": 0.37, "Vzz_axis": "at 45° to its shortest bond (to Ni)"}}}, "ground_state": {"method": "r²SCAN", "program": "our DFT code", "energy_above_hull_meV_per_atom": 52, "magnetic_order": "none"}, "notes_on_the_results": {"notes": ["By Löwdin's projections in our DFT code, Pt1's d orbitals hold 8.91 electrons, and dxy + dx²−y² − (dxz + dyz)/2 − dz² is −0.04, with z along the axis of Vzz; Pt2's d orbitals hold 8.91 electrons, and dxy + dx²−y² − (dxz + dyz)/2 − dz² is −0.01, with z along the axis of Vzz. These counts move charge from anions to cations, so they compare only between sites with like neighbours, and to about 0.03 electron. A positive imbalance makes Vzz more positive, but uneven p orbitals, which aren't counted, often outweigh it.", "The gradient at Pt1 and Pt2 is what is left of large parts that cancel.", "The gradient at Ni1 and Ni2 is less sure than the known error says. In our repeats of gradients over 0.3 × 10²¹ V/m² that passed our other checks, our DFT code's and VASP's sizes differed by over a quarter at 17 of 48 sites of Ni, against 4% of the sites of most other elements.", "At Ta, Ni1 and Ni2, a coarser mesh of k-points may change the gradient by up to a quarter, or by 0.04 × 10²¹ V/m² where it is small.", "We haven't compared a gradient at Pt1 and Pt2 with measurement, so the known error doesn't cover it."]}, "run_times": {"this_property": ["Our DFT code, r²SCAN single point with electric field gradients (9 atoms, 3,375 k-points): 69 s on 16 vCPUs (Intel Xeon).", "Our DFT code, r²SCAN single point with electric field gradients on a coarser k-mesh as a check (9 atoms, 1,512 k-points): 83 s on 4 vCPUs (Intel Xeon).", "Our DFT code, r²SCAN single point (9 atoms, 675 k-points): 18 s on 16 vCPUs (AMD EPYC).", "Together these used 29 vCPU-minutes."]}}